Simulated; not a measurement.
{"series": "IrO(CH2CHCH2)*, on the clean faces of conductors", "what_changes": "the face", "about": "These values are gathered from the members' own records, and the series may have further members that aren't given here. A pair of members is compared in the methods that have both. The methods disagree on it if two put it in opposite orders, each by more than any stated margin, and it's otherwise too close to tell if one is within that margin. Signs are counted likewise. A percentage is null where the mean size is within the margin. Agreement between methods doesn't show that they're right.", "quantities": [{"quantity": "the energy of Ir(solid) + 3 CH4(g) + H2O(g) → IrO(CH2CHCH2)* + 4.5 H2(g), in eV", "methods_and_checks": ["Plane-wave PAW DFT. rev-vdW-DF2 made the structures and vibrations, from starts that learned potentials proposed, and r²SCAN+rVV10, optB88-vdW and RPBE are single points on those structures. optB88-vdW is close kin to rev-vdW-DF2, so their agreement shows little, and RPBE has no dispersion, so it binds large fragments too weakly. A star marks what is adsorbed. Each fragment is alone in its cell on a clean face, where a film that grows is crowded and rough. Energies are electronic, with no zero-point energy unless they say so. Against 9 binding energies of H, O and small molecules on Ru, Rh and Ir, derived from measurements, the mean absolute error was 0.33 eV (29% of the mean size) in rev-vdW-DF2, 0.49 (43%) in r²SCAN+rVV10, 0.33 (29%) in optB88-vdW and 0.29 (25%) in RPBE. In rev-vdW-DF2, all of them were too strong. RPBE's error is mostly that of NH₃ and two alkanes, which it binds too weakly or not at all. In rev-vdW-DF2, 7 differences between them of over 0.2 eV (0.61 on average) were 25% off, and 100% had the right sign. So rev-vdW-DF2 missed our pass mark (0.2 eV and 25%, with differences under 50% off and 85% right in sign). Trends between faces are barely tested. No measured case had a halogen, a precursor or a large ligand, or was on Mo or a compound. In all 26 whole reactions that were checked against tabulated enthalpies (of metal halides, carbonyls and RuO₄), all four methods put the way from the gaseous precursor to the film too far uphill, by a mean 1.6 to 1.9 eV a molecule (47% to 57% of the mean size). Their spread doesn't show this error, and how it's shared among the steps is unknown."], "members": [{"member": "Ir(100)", "rev-vdW-DF2": 2.5, "r²SCAN+rVV10": 2.65, "optB88-vdW": 2.41, "RPBE": 3.89}, {"member": "Ir(111)", "rev-vdW-DF2": 3.5, "r²SCAN+rVV10": 3.74, "optB88-vdW": 3.38, "RPBE": 4.73}, {"member": "Ir(211)", "rev-vdW-DF2": 2.03, "r²SCAN+rVV10": 2.11, "optB88-vdW": 2.01, "RPBE": 3.43}], "agreement": {"margin": 0.05, "all methods but RPBE": {"on_each_member's_sign": {"agree": 3, "disagree": 0}, "on_each_pair's_order": {"agree": 3, "disagree": 0}}, "all methods": {"on_each_member's_sign": {"agree": 3, "disagree": 0}, "on_each_pair's_order": {"agree": 3, "disagree": 0}}, "r²SCAN+rVV10 against rev-vdW-DF2": {"on_each_member's_sign": {"agree": 3, "disagree": 0}, "on_each_pair's_order": {"agree": 3, "disagree": 0}, "mean_difference": 0.157, "mean_absolute_difference_as_percent_of_the_mean_size": 5.9, "mean_absolute_difference_in_changes_between_members_as_percent_of_their_mean_size": 10.9}, "optB88-vdW against rev-vdW-DF2": {"on_each_member's_sign": {"agree": 3, "disagree": 0}, "on_each_pair's_order": {"agree": 3, "disagree": 0}, "mean_difference": -0.0767, "mean_absolute_difference_as_percent_of_the_mean_size": 2.9, "mean_absolute_difference_in_changes_between_members_as_percent_of_their_mean_size": 6.8}, "RPBE against rev-vdW-DF2": {"on_each_member's_sign": {"agree": 3, "disagree": 0}, "on_each_pair's_order": {"agree": 3, "disagree": 0}, "mean_difference": 1.34, "mean_absolute_difference_as_percent_of_the_mean_size": 50.1, "mean_absolute_difference_in_changes_between_members_as_percent_of_their_mean_size": 11.6}}}]}